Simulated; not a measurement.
{"material": "amorphous SiO₂/largely crystalline HfO₂ with an oxide layer of B", "family": "dipole layers between amorphous silica and largely crystalline hafnia", "design": {"dopant": "B", "codopant": null, "share": 50}, "added_cations_1e14_per_cm2": {"B": 7.26}, "method": "Learned potentials made this structure. NEP89 quenched the two films, and PET-MAD relaxed them, and then, with every mass set to 25 u, melted the middle of the stack at 5000 K, held it at 3200 K for 4.5 ps, cooled it to 1400 K in 9 ps and then to 100 K, and relaxed it. r²SCAN at 500 eV (PAW, Γ point, dipole correction) then relaxed it for up to 12 steps, towards 0.12 eV/Å. Atoms tagged 0 stayed where the potentials put them, and those tagged 2 moved as one body. A threshold shift is the vacuum step of a blank, which is the same stack with a layer of HfO₂, less this stack's.", "check_against_measurements": "This method missed its check: for six elements, differences between mean shifts were 0.32 V off, where 0.25 was allowed and predicting no change gives 0.44. That supports a large change's direction, and not its size. The other quantities are unchecked. No measured shift was compared for B.", "limits": "There is no silicon channel, gate metal or fixed charge, and the layer was put at the interface by hand. The potentials have no explicit long-range electrostatics. PET-MAD's energies favour large dipoles more than r²SCAN's do, so it probably exaggerates differences between layers. The slab's free faces can set its gap.", "note": "This is one small glass. Its step scatters by about 0.8 V from glass to glass, so only the mean of many is a prediction. A state's shares are as the DFT code divides it among the atoms, and another division would give other shares.", "caution": "Some of these results are doubtful; see the notes after them.", "zero_of_the_shifts": "The blank only adds HfO₂ to HfO₂, which should shift nothing, yet its vacuum step lies 0.26 ± 0.05 V from that of the stack with no layer, for an unknown cause. So the zero of these shifts is unsure by about that much, and those from the blank were mostly more negative than the measured ones. This layer's mean shift is negative from the blank and positive from the stack with no layer, so the calculation doesn't show which way it moves a threshold.", "threshold_shift_of_all_cells_V": {"mean": -0.07, "standard_error": 0.08, "cells": 127, "mean_from_the_stack_with_no_layer": 0.189}, "r2SCAN": {"vacuum_step_hafnia_less_silica_eV": -1.824, "slab_gap_eV": 4.039, "highest_filled_state_shares": {"Si": 0.01, "O": 0.95, "Hf": 0.02, "B": 0.03}, "lowest_empty_state_shares": {"Si": 0.0, "O": 0.38, "Hf": 0.62, "B": 0.0}, "threshold_shift_V": 0.28, "largest_force_left_eV_per_angstrom": 0.095, "dopants": {"B": {"effective_coordination_number": 2.94, "oxygen_bond_angstrom": 1.367, "share_of_its_oxygens_on_Si": 0.2, "share_of_its_oxygens_on_Hf": 0.65}}, "Si_O_Si_bridges": 46, "oxygens_on_one_Si": 4, "O_O_bonds": 0}, "structure_from_the_learned_potentials": {"cell_angstrom": [10.5, 10.5, 29.0], "elements": "Si O Si Si Si O O O O Si O O Si O O O O O Si O O Si O O Si Si O Si O Si O O O O Si O O Si O Si O O O Si Si O Si Si Si O Si O O O Si O O O O O O O O Si O O O O O Si O O Hf O Hf O O O O O O Hf O O O Hf Hf O Hf O O Hf Hf Hf O O Hf O Hf O O Hf Hf Hf O Hf O O O Hf O O Hf Hf Hf O O O O O O Hf O O Hf O O O O O O O O O O Hf O O Hf Hf O O O O O B O O B B O B O B O O B O O O O O B B", "tags": "00001001110001000001110011011001110110111000011011000011100110111100100022121212221221212222211121112112212222112212212112211122222111111211111111111111111111111111", "positions_angstrom": [[8.664, 9.329, 6.454], [10.185, 8.838, 6.393], [7.684, 6.596, 6.307], [7.259, 2.282, 8.732], [7.628, 8.818, 11.905], [2.057, 10.131, 6.375], [5.978, 1.662, 7.939], [2.365, 6.002, 11.537], [0.48, 10.354, 19.12], [2.753, 2.353, 9.328], [9.453, 3.037, 5.46], [3.985, 9.291, 7.85], [4.941, 5.082, 6.48], [10.008, 10.004, 9.805], [10.035, 4.465, 7.709], [1.264, 8.725, 8.438], [8.048, 9.364, 7.974], [1.68, 3.224, 8.506], [7.469, 8.053, 8.773], [3.615, 9.854, 12.814], [3.54, 7.321, 9.618], [2.012, 9.79, 12.513], [6.226, 5.941, 5.964], [8.746, 0.332, 5.843], [5.193, 4.338, 9.413], [3.803, 6.472, 10.979], [8.416, 2.32, 7.617], [9.099, 0.547, 10.674], [4.14, 3.132, 9.518], [5.539, 1.998, 6.393], [4.389, 0.881, 6.122], [10.48, 5.652, 12.64], [0.26, 7.484, 10.623], [7.867, 1.289, 9.895], [3.386, 0.126, 7.164], [2.168, 2.058, 10.802], [0.453, 4.935, 10.14], [2.026, 5.938, 6.327], [8.585, 10.125, 11.92], [4.734, 9.096, 11.94], [6.703, 3.681, 9.381], [6.88, 1.986, 5.47], [7.811, 8.13, 5.705], [4.512, 8.522, 9.151], [0.859, 4.606, 8.623], [10.071, 1.718, 11.206], [1.004, 1.954, 11.918], [1.22, 8.806, 6.817], [10.254, 4.241, 13.437], [4.882, 5.297, 10.686], [9.922, 4.499, 6.08], [8.8, 5.603, 5.684], [1.813, 5.718, 7.928], [5.887, 7.891, 8.632], [0.758, 6.07, 11.267], [0.897, 3.252, 12.862], [6.209, 9.44, 12.461], [4.932, 5.23, 8.083], [3.539, 5.602, 5.861], [1.845, 9.496, 10.922], [1.375, 0.719, 12.891], [0.9, 5.006, 5.564], [4.713, 9.547, 10.382], [0.7, 8.904, 9.934], [7.703, 8.221, 10.373], [2.022, 0.079, 17.352], [4.967, 3.49, 6.169], [1.839, 7.519, 6.074], [7.886, 7.59, 12.912], [8.409, 1.913, 6.046], [7.998, 6.759, 7.921], [3.024, 1.074, 8.408], [6.33, 5.298, 22.014], [7.442, 3.548, 21.724], [4.956, 0.082, 19.387], [10.163, 0.045, 21.526], [3.218, 3.516, 18.206], [7.772, 1.799, 23.538], [5.235, 1.474, 14.472], [4.963, 1.795, 23.49], [10.162, 3.541, 21.522], [3.666, 0.045, 23.113], [10.426, 4.385, 15.053], [2.194, 0.044, 21.721], [7.443, 0.05, 21.725], [2.105, 5.553, 18.33], [1.078, 1.795, 22.003], [7.343, 5.324, 12.741], [1.08, 8.795, 22.006], [2.521, 8.796, 23.536], [2.521, 1.798, 23.529], [8.918, 3.545, 23.111], [1.08, 5.294, 22.004], [9.936, 3.789, 19.107], [1.333, 2.019, 18.626], [6.099, 6.652, 14.25], [6.331, 8.799, 22.012], [8.756, 5.256, 19.113], [8.048, 7.087, 18.93], [8.789, 2.056, 19.236], [4.914, 0.048, 21.53], [5.393, 7.094, 16.064], [4.763, 7.184, 19.347], [8.917, 0.047, 23.113], [7.774, 5.296, 23.54], [5.61, 10.386, 15.647], [10.215, 1.796, 23.483], [4.964, 5.296, 23.489], [2.192, 7.045, 21.722], [6.327, 1.798, 22.014], [3.722, 8.975, 18.974], [3.659, 5.476, 19.645], [3.666, 7.044, 23.114], [3.664, 3.545, 23.113], [9.113, 0.014, 19.693], [10.161, 7.044, 21.522], [4.964, 8.795, 23.486], [9.237, 3.155, 16.858], [2.521, 5.295, 23.535], [6.237, 7.156, 17.927], [6.285, 3.422, 17.834], [8.92, 7.045, 23.114], [7.774, 8.801, 23.54], [8.577, 0.001, 17.76], [5.0, 3.746, 19.454], [1.419, 7.363, 18.401], [4.913, 7.046, 21.529], [10.216, 5.293, 23.479], [4.913, 3.545, 21.531], [2.193, 3.547, 21.718], [10.216, 8.79, 23.482], [7.589, 0.604, 15.631], [8.71, 8.648, 19.918], [6.056, 8.853, 19.937], [6.036, 1.835, 19.94], [8.598, 9.257, 16.136], [0.534, 4.482, 17.354], [7.442, 7.049, 21.73], [7.685, 1.824, 17.28], [2.486, 8.571, 17.228], [8.842, 7.663, 17.27], [6.13, 5.384, 19.909], [5.384, 5.03, 16.271], [0.978, 4.92, 19.867], [6.748, 8.685, 15.675], [2.697, 2.368, 18.706], [5.727, 0.564, 17.519], [3.506, 1.56, 19.432], [6.023, 3.929, 16.555], [6.079, 2.516, 14.399], [1.426, 8.116, 15.635], [7.058, 6.537, 13.324], [4.236, 8.888, 15.963], [0.724, 8.627, 14.608], [6.61, 3.026, 15.642], [6.472, 3.146, 13.268], [7.518, 4.032, 13.092], [4.486, 7.491, 12.036], [3.698, 6.781, 17.383], [9.994, 9.174, 14.788], [8.796, 3.56, 13.214], [1.284, 8.628, 13.336], [1.275, 0.596, 18.326], [10.221, 3.998, 16.343]]}, "structure_after_r2SCAN": {"cell_angstrom": [10.5, 10.5, 29.0], "elements": "Si O Si Si Si O O O O Si O O Si O O O O O Si O O Si O O Si Si O Si O Si O O O O Si O O Si O Si O O O Si Si O Si Si Si O Si O O O Si O O O O O O O O Si O O O O O Si O O Hf O Hf O O O O O O Hf O O O Hf Hf O Hf O O Hf Hf Hf O O Hf O Hf O O Hf Hf Hf O Hf O O O Hf O O Hf Hf Hf O O O O O O Hf O O Hf O O O O O O O O O O Hf O O Hf Hf O O O O O B O O B B O B O B O O B O O O O O B B", "tags": "00001001110001000001110011011001110110111000011011000011100110111100100022121212221221212222211121112112212222112212212112211122222111111211111111111111111111111111", "positions_angstrom": [[8.664, 9.329, 6.454], [10.185, 8.838, 6.393], [7.684, 6.596, 6.307], [7.259, 2.282, 8.732], [7.766, 8.868, 11.867], [2.057, 10.131, 6.375], [5.978, 1.662, 7.939], [2.437, 5.984, 11.52], [1.188, 10.444, 19.004], [2.77, 2.362, 9.318], [9.453, 3.037, 5.46], [3.985, 9.291, 7.85], [4.941, 5.082, 6.48], [10.084, 10.078, 9.804], [10.035, 4.465, 7.709], [1.264, 8.725, 8.438], [8.048, 9.364, 7.974], [1.68, 3.224, 8.506], [7.469, 8.053, 8.773], [3.769, 10.029, 12.706], [3.547, 7.338, 9.641], [2.172, 9.846, 12.446], [6.226, 5.941, 5.964], [8.746, 0.332, 5.843], [5.211, 4.352, 9.415], [3.864, 6.498, 10.997], [8.416, 2.32, 7.617], [9.163, 0.623, 10.653], [4.144, 3.158, 9.519], [5.539, 1.998, 6.393], [4.389, 0.881, 6.122], [10.633, 5.72, 12.661], [0.336, 7.548, 10.661], [7.896, 1.312, 9.893], [3.386, 0.126, 7.164], [2.208, 2.038, 10.791], [0.471, 4.986, 10.136], [2.026, 5.938, 6.327], [8.664, 10.204, 11.898], [4.848, 9.14, 11.915], [6.712, 3.685, 9.372], [6.88, 1.986, 5.47], [7.811, 8.13, 5.705], [4.512, 8.522, 9.151], [0.859, 4.606, 8.623], [10.104, 1.814, 11.206], [1.055, 1.969, 11.912], [1.22, 8.806, 6.817], [10.522, 4.339, 13.505], [4.945, 5.33, 10.686], [9.922, 4.499, 6.08], [8.8, 5.603, 5.684], [1.813, 5.718, 7.928], [5.887, 7.891, 8.632], [0.837, 6.115, 11.253], [1.04, 3.274, 12.85], [6.332, 9.404, 12.457], [4.932, 5.23, 8.083], [3.539, 5.602, 5.861], [1.943, 9.55, 10.867], [1.389, 0.695, 12.856], [0.9, 5.006, 5.564], [4.815, 9.556, 10.352], [0.755, 8.954, 9.937], [7.763, 8.238, 10.355], [2.823, 0.317, 17.351], [4.967, 3.49, 6.169], [1.839, 7.519, 6.074], [8.201, 7.698, 12.863], [8.409, 1.913, 6.046], [7.998, 6.759, 7.921], [3.024, 1.074, 8.408], [7.088, 5.446, 21.956], [8.2, 3.697, 21.666], [5.661, 0.233, 19.355], [10.921, 0.194, 21.468], [3.9, 3.657, 18.134], [8.531, 1.948, 23.48], [5.733, 1.518, 14.443], [5.722, 1.944, 23.432], [10.92, 3.69, 21.464], [4.424, 0.194, 23.055], [10.933, 4.556, 15.062], [2.952, 0.193, 21.663], [8.202, 0.199, 21.666], [2.764, 5.687, 18.267], [1.836, 1.944, 21.945], [7.683, 5.437, 12.575], [1.838, 8.944, 21.948], [3.28, 8.945, 23.477], [3.279, 1.946, 23.471], [9.676, 3.694, 23.053], [1.838, 5.443, 21.946], [10.626, 3.914, 19.115], [2.046, 2.155, 18.716], [6.471, 6.692, 14.184], [7.089, 8.948, 21.954], [9.474, 5.4, 19.136], [8.654, 7.196, 18.971], [9.519, 2.17, 19.238], [5.672, 0.197, 21.472], [5.967, 7.208, 16.04], [5.418, 7.346, 19.309], [9.675, 0.196, 23.055], [8.533, 5.445, 23.482], [6.216, 10.487, 15.625], [10.974, 1.945, 23.424], [5.722, 5.445, 23.43], [2.95, 7.194, 21.664], [7.086, 1.947, 21.955], [4.393, 9.136, 18.975], [4.371, 5.604, 19.577], [4.425, 7.193, 23.056], [4.422, 3.694, 23.055], [9.833, 0.131, 19.653], [10.919, 7.193, 21.464], [5.722, 8.944, 23.427], [9.837, 3.301, 16.869], [3.279, 5.444, 23.476], [6.855, 7.301, 17.888], [6.984, 3.562, 17.823], [9.678, 7.194, 23.056], [8.532, 8.95, 23.481], [9.203, 0.121, 17.751], [5.692, 3.905, 19.403], [2.086, 7.499, 18.396], [5.671, 7.194, 21.471], [10.974, 5.442, 23.421], [5.671, 3.694, 21.472], [2.951, 3.696, 21.659], [10.974, 8.939, 23.424], [8.187, 0.707, 15.624], [9.416, 8.775, 19.881], [6.777, 8.981, 19.875], [6.805, 1.944, 19.88], [9.152, 9.329, 16.162], [1.194, 4.592, 17.316], [8.2, 7.198, 21.671], [8.316, 1.924, 17.27], [3.12, 8.753, 17.234], [9.426, 7.746, 17.287], [6.862, 5.55, 19.852], [5.99, 5.149, 16.326], [1.707, 5.053, 19.826], [7.333, 8.758, 15.612], [3.409, 2.534, 18.705], [6.369, 0.693, 17.49], [4.271, 1.791, 19.448], [6.623, 4.035, 16.554], [6.476, 2.63, 14.4], [2.019, 8.354, 15.653], [7.41, 6.614, 13.23], [4.84, 9.026, 15.959], [1.235, 8.696, 14.615], [7.069, 3.075, 15.635], [6.705, 3.379, 13.295], [7.79, 4.198, 13.113], [4.522, 7.547, 12.044], [4.309, 6.941, 17.344], [10.498, 9.224, 14.795], [9.02, 3.727, 13.485], [1.683, 8.582, 13.307], [2.011, 0.759, 18.313], [10.808, 4.142, 16.349]]}, "notes_on_the_results": {"known_limit": "The melt's height was fixed by an assumed volume for each oxide, mostly near its crystal's, so the added thickness largely repeats that input, and says little about which volumes suit a glass. Also, the blank's own HfO₂ opens about two Si–O–Si bridges a cell, and leaves about four more oxygens on one Si, so a gain in bridges against the blank needn't mean that a layer makes any. "}, "run_times": ["melt and quench of 2 cells with the learned potential PET-MAD, 64 runs (164 atoms): 2,351 to 4,803 s each on 4 vCPUs (AMD EPYC, Intel Xeon).", "r²SCAN relaxation, 128 runs (164 atoms): 96 to 655 s each on 16 vCPUs (AMD EPYC, Intel Xeon).", "HSE06 single point, 4 runs (164 atoms): 414 to 902 s each on 16 vCPUs (AMD EPYC, Intel Xeon)."]}